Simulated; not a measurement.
{"formula": "Nb3PtN", "space_group": "Cmcm", "property": "Bader charges", "method": {"name": "r²SCAN, with Bader's analysis of the density", "program": "our DFT code", "known_error": "In our tests on over 100 crystals, our DFT code's and VASP's mean charges of an element differed by 0.01 e in the median, and by about 0.3 e at most, in perchlorates, where our DFT code's match a calculation with all the electrons."}, "notes": ["Sites are numbered by element in the order of the structure's list, and are given only where an element's atoms differ by 0.05 e or more.", "A Bader charge is not an oxidation state: in a salt it's usually smaller, and in an alloy it also counts how the atoms share the space.", "Our own script averages the atoms' charges, and gives any maximum of the density on a bond between two like atoms of a non-metal or metalloid to those atoms.", "Electrons between the atoms, as in an electride, count as an atom's unless the density has a maximum there.", "The values leave out spin–orbit coupling."], "values": {"mean_charges_e": {"Nb": 1.23, "Pt": -1.89, "N": -1.81}, "charges_of_unlike_sites_e": {"Nb1": 1.1, "Nb2": 1.3}, "mean_basin_volumes_Å3": {"Nb": 13.9, "Pt": 22.8, "N": 10.1}}, "structure": {"cell": {"a": 3.206, "b": 10.834, "c": 8.584}, "sites": [["Nb", "4c", 0, 0.0372, 0.25], ["Nb", "8f", 0, 0.3719, 0.044], ["Pt", "4c", 0, 0.7481, 0.25], ["N", "4a", 0, 0, 0]], "relaxed_in": "r²SCAN", "starting_structure": "a calculated one from the Alexandria database"}, "ground_state": {"method": "r²SCAN", "program": "our DFT code", "energy_above_hull_meV_per_atom": 74, "magnetic_order": "none"}, "run_times": {"this_property": ["Our DFT code, r²SCAN single point with Bader charges (10 atoms, 600 k-points): 36 s on 4 vCPUs (Intel Xeon)."]}}